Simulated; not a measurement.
{"material": "In in Ti", "family": "solutes and basal stacking faults in ruthenium and titanium", "design": {"metal": "Ti", "solute": "In"}, "subject": "A solute's effect on the basal stacking fault I₂ of an hcp metal", "method": "The DFT code: r²SCAN with PAW at 420 eV and Gaussian smearing of 0.2 eV, extrapolated to none. Periodic stacks of six basal layers of four atoms, with and without the intrinsic fault I₂, have their atoms relaxed in a fixed cell, on a mesh of 17×17×6 k-points in Ru and 15×15×6 in Ti. A solute's volume comes from the stress in a crystal of 96 atoms, which the learned potential PET-OMat (for Ru) or PET-MAD (for Ti) relaxes first. V, Cr, Mn, Fe and Co are given a starting spin. If that potential finds that a rattle lowers any stack with the solute, all four start from its rattled minima, on a coarser mesh.", "check_against_measurements": {"summary": "No measured slope was found for any hcp metal, so the checks are on others. Five solutes' slopes in Cu and Ag were off by 60% of their size, and the ratio between two pure fcc metals' faults by about 30%. A sixth slope, of Mg in Al (Kritzinger 1967), whose measured change is within its own error, was missed by 36 mJ/m² for each at.%. The one hcp metal with a measured fault, Co, came out with the wrong sign (−75 mJ/m², against 27, Korner 1983), and so isn't offered.", "properties": {"slope of the stacking-fault energy": {"bar": "unchecked", "least_change_taken_as_resolved": "20 mJ/m² per at.%"}}}, "limits": "All is at 0 K. The solute takes the place of a metal atom and lies at random, so it doesn't gather at the fault, and whether it would dissolve or precipitate isn't tested. Each solute has six images of itself two bond lengths away in its layer, with their spins parallel, and the slope is that between 0 and 4.2 at.%. A solute with spin starts from one state in each cell, and no lower one is sought.", "values": [{"property": "volume that one dissolved atom adds", "value": 3.718, "unit": "Å³"}, {"property": "stacking-fault energy of the pure metal", "value": 349.498, "unit": "mJ/m²"}, {"property": "slope of the stacking-fault energy", "value": -22.683, "unit": "mJ/m² per at.%"}], "report": "Ti is hcp here, with a = 2.935 Å, c = 4.637 Å and a bulk modulus of 118 GPa.\nIn the grain, In (in place of one Ti, 12 neighbours at 2.91–2.95 Å and the next at 4.15) changes the volume by +3.72 Å³, or +21% of one Ti atom's. The learned potential PET-MAD relaxed that cell, and r²SCAN relaxed it further.\nAt 0 K, the intrinsic stacking fault of pure Ti costs 349.5 mJ/m². With In as a quarter of the first, second or third layer from the fault, it costs 182.4, 234.8 or 347.7. Their mean, 255.0, stands for a random solution of 4.2 at.%, at that solution's own volume, so each at.% changes the fault's energy by -22.68 mJ/m².", "cells": [{"cell": "clean grain", "k_mesh": [5, 5, 4], "energy_eV": -240419.26746947475, "stress_GPa": [[-0.0823, -0.0, 0.0], [-0.0, -0.0823, 0.0], [0.0, 0.0, -0.0944]], "total_site_moment_bohr_magnetons": 0.0, "start_made_by": "the ideal lattice", "start_angstrom": {"symbols": ["Ti", "Ti", "Ti", "Ti", "Ti", "Ti", "Ti", "Ti", "Ti", "Ti", "Ti", "Ti", "Ti", "Ti", "Ti", "Ti", "Ti", "Ti", "Ti", "Ti", "Ti", "Ti", "Ti", "Ti", "Ti", "Ti", "Ti", "Ti", "Ti", "Ti", "Ti", "Ti", "Ti", "Ti", "Ti", "Ti", "Ti", "Ti", "Ti", "Ti", "Ti", "Ti", "Ti", "Ti", "Ti", "Ti", "Ti", "Ti", "Ti", "Ti", "Ti", "Ti", "Ti", "Ti", "Ti", "Ti", "Ti", "Ti", "Ti", "Ti", "Ti", "Ti", "Ti", "Ti", "Ti", "Ti", "Ti", "Ti", "Ti", "Ti", "Ti", "Ti", "Ti", "Ti", "Ti", "Ti", "Ti", "Ti", "Ti", "Ti", "Ti", "Ti", "Ti", "Ti", "Ti", "Ti", "Ti", "Ti", "Ti", "Ti", "Ti", "Ti", "Ti", "Ti", "Ti", "Ti"], "cell": [[11.7404, 0.0, 0.0], [-5.8702, 10.167485, 0.0], [0.0, 0.0, 13.9107]], "positions": [[0.0, 0.0, 0.0], [0.0, 1.694581, 2.31845], [0.0, 0.0, 4.6369], [0.0, 1.694581, 6.95535], [0.0, 0.0, 9.2738], [0.0, 1.694581, 11.59225], [-1.46755, 2.541871, 0.0], [-1.46755, 4.236452, 2.31845], [-1.46755, 2.541871, 4.6369], [-1.46755, 4.236452, 6.95535], [-1.46755, 2.541871, 9.2738], [-1.46755, 4.236452, 11.59225], [-2.9351, 5.083742, 0.0], [-2.9351, 6.778323, 2.31845], [-2.9351, 5.083742, 4.6369], [-2.9351, 6.778323, 6.95535], [-2.9351, 5.083742, 9.2738], [-2.9351, 6.778323, 11.59225], [-4.40265, 7.625613, 0.0], [-4.40265, 9.320194, 2.31845], [-4.40265, 7.625613, 4.6369], [-4.40265, 9.320194, 6.95535], [-4.40265, 7.625613, 9.2738], [-4.40265, 9.320194, 11.59225], [2.9351, 0.0, 0.0], [2.9351, 1.694581, 2.31845], [2.9351, 0.0, 4.6369], [2.9351, 1.694581, 6.95535], [2.9351, 0.0, 9.2738], [2.9351, 1.694581, 11.59225], [1.46755, 2.541871, 0.0], [1.46755, 4.236452, 2.31845], [1.46755, 2.541871, 4.6369], [1.46755, 4.236452, 6.95535], [1.46755, 2.541871, 9.2738], [1.46755, 4.236452, 11.59225], [0.0, 5.083742, 0.0], [0.0, 6.778323, 2.31845], [0.0, 5.083742, 4.6369], [0.0, 6.778323, 6.95535], [0.0, 5.083742, 9.2738], [0.0, 6.778323, 11.59225], [-1.46755, 7.625613, 0.0], [-1.46755, 9.320194, 2.31845], [-1.46755, 7.625613, 4.6369], [-1.46755, 9.320194, 6.95535], [-1.46755, 7.625613, 9.2738], [-1.46755, 9.320194, 11.59225], [5.8702, 0.0, 0.0], [5.8702, 1.694581, 2.31845], [5.8702, 0.0, 4.6369], [5.8702, 1.694581, 6.95535], [5.8702, 0.0, 9.2738], [5.8702, 1.694581, 11.59225], [4.40265, 2.541871, 0.0], [4.40265, 4.236452, 2.31845], [4.40265, 2.541871, 4.6369], [4.40265, 4.236452, 6.95535], [4.40265, 2.541871, 9.2738], [4.40265, 4.236452, 11.59225], [2.9351, 5.083742, 0.0], [2.9351, 6.778323, 2.31845], [2.9351, 5.083742, 4.6369], [2.9351, 6.778323, 6.95535], [2.9351, 5.083742, 9.2738], [2.9351, 6.778323, 11.59225], [1.46755, 7.625613, 0.0], [1.46755, 9.320194, 2.31845], [1.46755, 7.625613, 4.6369], [1.46755, 9.320194, 6.95535], [1.46755, 7.625613, 9.2738], [1.46755, 9.320194, 11.59225], [8.8053, 0.0, 0.0], [8.8053, 1.694581, 2.31845], [8.8053, 0.0, 4.6369], [8.8053, 1.694581, 6.95535], [8.8053, 0.0, 9.2738], [8.8053, 1.694581, 11.59225], [7.33775, 2.541871, 0.0], [7.33775, 4.236452, 2.31845], [7.33775, 2.541871, 4.6369], [7.33775, 4.236452, 6.95535], [7.33775, 2.541871, 9.2738], [7.33775, 4.236452, 11.59225], [5.8702, 5.083742, 0.0], [5.8702, 6.778323, 2.31845], [5.8702, 5.083742, 4.6369], [5.8702, 6.778323, 6.95535], [5.8702, 5.083742, 9.2738], [5.8702, 6.778323, 11.59225], [4.40265, 7.625613, 0.0], [4.40265, 9.320194, 2.31845], [4.40265, 7.625613, 4.6369], [4.40265, 9.320194, 6.95535], [4.40265, 7.625613, 9.2738], [4.40265, 9.320194, 11.59225]]}, "relaxed_by_dft_angstrom": {"symbols": ["Ti", "Ti", "Ti", "Ti", "Ti", "Ti", "Ti", "Ti", "Ti", "Ti", "Ti", "Ti", "Ti", "Ti", "Ti", "Ti", "Ti", "Ti", "Ti", "Ti", "Ti", "Ti", "Ti", "Ti", "Ti", "Ti", "Ti", "Ti", "Ti", "Ti", "Ti", "Ti", "Ti", "Ti", "Ti", "Ti", "Ti", "Ti", "Ti", "Ti", "Ti", "Ti", "Ti", "Ti", "Ti", "Ti", "Ti", "Ti", "Ti", "Ti", "Ti", "Ti", "Ti", "Ti", "Ti", "Ti", "Ti", "Ti", "Ti", "Ti", "Ti", "Ti", "Ti", "Ti", "Ti", "Ti", "Ti", "Ti", "Ti", "Ti", "Ti", "Ti", "Ti", "Ti", "Ti", "Ti", "Ti", "Ti", "Ti", "Ti", "Ti", "Ti", "Ti", "Ti", "Ti", "Ti", "Ti", "Ti", "Ti", "Ti", "Ti", "Ti", "Ti", "Ti", "Ti", "Ti"], "cell": [[11.7404, 0.0, 0.0], [-5.8702, 10.167485, 0.0], [0.0, 0.0, 13.9107]], "positions": [[-0.0, -0.0, -0.0], [0.0, 1.694581, 2.31845], [-0.0, -0.0, 4.6369], [0.0, 1.694581, 6.95535], [-0.0, -0.0, 9.2738], [0.0, 1.694581, 11.59225], [-1.46755, 2.541871, -0.0], [-1.46755, 4.236452, 2.31845], [-1.46755, 2.541871, 4.6369], [-1.46755, 4.236452, 6.95535], [-1.46755, 2.541871, 9.2738], [-1.46755, 4.236452, 11.59225], [-2.9351, 5.083742, -0.0], [-2.9351, 6.778323, 2.31845], [-2.9351, 5.083742, 4.6369], [-2.9351, 6.778323, 6.95535], [-2.9351, 5.083742, 9.2738], [-2.9351, 6.778323, 11.59225], [-4.40265, 7.625613, -0.0], [-4.40265, 9.320194, 2.31845], [-4.40265, 7.625613, 4.6369], [-4.40265, 9.320194, 6.95535], [-4.40265, 7.625613, 9.2738], [-4.40265, 9.320194, 11.59225], [2.9351, -0.0, -0.0], [2.9351, 1.694581, 2.31845], [2.9351, -0.0, 4.6369], [2.9351, 1.694581, 6.95535], [2.9351, -0.0, 9.2738], [2.9351, 1.694581, 11.59225], [1.46755, 2.541871, -0.0], [1.46755, 4.236452, 2.31845], [1.46755, 2.541871, 4.6369], [1.46755, 4.236452, 6.95535], [1.46755, 2.541871, 9.2738], [1.46755, 4.236452, 11.59225], [-0.0, 5.083742, -0.0], [-0.0, 6.778323, 2.31845], [-0.0, 5.083742, 4.6369], [-0.0, 6.778323, 6.95535], [-0.0, 5.083742, 9.2738], [-0.0, 6.778323, 11.59225], [-1.46755, 7.625613, -0.0], [-1.46755, 9.320194, 2.31845], [-1.46755, 7.625613, 4.6369], [-1.46755, 9.320194, 6.95535], [-1.46755, 7.625613, 9.2738], [-1.46755, 9.320194, 11.59225], [5.8702, -0.0, -0.0], [5.8702, 1.694581, 2.31845], [5.8702, -0.0, 4.6369], [5.8702, 1.694581, 6.95535], [5.8702, -0.0, 9.2738], [5.8702, 1.694581, 11.59225], [4.40265, 2.541871, -0.0], [4.40265, 4.236452, 2.31845], [4.40265, 2.541871, 4.6369], [4.40265, 4.236452, 6.95535], [4.40265, 2.541871, 9.2738], [4.40265, 4.236452, 11.59225], [2.9351, 5.083742, -0.0], [2.9351, 6.778323, 2.31845], [2.9351, 5.083742, 4.6369], [2.9351, 6.778323, 6.95535], [2.9351, 5.083742, 9.2738], [2.9351, 6.778323, 11.59225], [1.46755, 7.625613, -0.0], [1.46755, 9.320194, 2.31845], [1.46755, 7.625613, 4.6369], [1.46755, 9.320194, 6.95535], [1.46755, 7.625613, 9.2738], [1.46755, 9.320194, 11.59225], [8.8053, -0.0, -0.0], [8.8053, 1.694581, 2.31845], [8.8053, -0.0, 4.6369], [8.8053, 1.694581, 6.95535], [8.8053, -0.0, 9.2738], [8.8053, 1.694581, 11.59225], [7.33775, 2.541871, -0.0], [7.33775, 4.236452, 2.31845], [7.33775, 2.541871, 4.6369], [7.33775, 4.236452, 6.95535], [7.33775, 2.541871, 9.2738], [7.33775, 4.236452, 11.59225], [5.8702, 5.083742, -0.0], [5.8702, 6.778323, 2.31845], [5.8702, 5.083742, 4.6369], [5.8702, 6.778323, 6.95535], [5.8702, 5.083742, 9.2738], [5.8702, 6.778323, 11.59225], [4.40265, 7.625613, -0.0], [4.40265, 9.320194, 2.31845], [4.40265, 7.625613, 4.6369], [4.40265, 9.320194, 6.95535], [4.40265, 7.625613, 9.2738], [4.40265, 9.320194, 11.59225]]}}, {"cell": "grain with one In", "site": "in place of one Ti, 12 neighbours at 2.91–2.95 Å and the next at 4.15", "energy_from_the_grain_eV": 0.0, "k_mesh": [5, 5, 4], "energy_eV": -243527.2450667599, "stress_GPa": [[-0.2557, -0.0, -0.0], [-0.0, -0.2557, -0.0], [-0.0, -0.0, -0.5369]], "total_site_moment_bohr_magnetons": 0.0, "start_made_by": "relaxation in the learned potential PET-MAD", "start_angstrom": {"symbols": ["In", "Ti", "Ti", "Ti", "Ti", "Ti", "Ti", "Ti", "Ti", "Ti", "Ti", "Ti", "Ti", "Ti", "Ti", "Ti", "Ti", "Ti", "Ti", "Ti", "Ti", "Ti", "Ti", "Ti", "Ti", "Ti", "Ti", "Ti", "Ti", "Ti", "Ti", "Ti", "Ti", "Ti", "Ti", "Ti", "Ti", "Ti", "Ti", "Ti", "Ti", "Ti", "Ti", "Ti", "Ti", "Ti", "Ti", "Ti", "Ti", "Ti", "Ti", "Ti", "Ti", "Ti", "Ti", "Ti", "Ti", "Ti", "Ti", "Ti", "Ti", "Ti", "Ti", "Ti", "Ti", "Ti", "Ti", "Ti", "Ti", "Ti", "Ti", "Ti", "Ti", "Ti", "Ti", "Ti", "Ti", "Ti", "Ti", "Ti", "Ti", "Ti", "Ti", "Ti", "Ti", "Ti", "Ti", "Ti", "Ti", "Ti", "Ti", "Ti", "Ti", "Ti", "Ti", "Ti"], "cell": [[11.7404, 0.0, 0.0], [-5.8702, 10.167485, 0.0], [0.0, 0.0, 13.9107]], "positions": [[0.000944, 0.003896, 0.004883], [0.000944, 1.704889, 2.350498], [0.000944, 0.003896, 4.615771], [0.000944, 1.695045, 6.960233], [0.000944, 0.003896, 9.304696], [0.000944, 1.704889, 11.569969], [-1.510589, 2.533311, 0.004883], [-1.464044, 4.230558, 2.320862], [-1.463901, 2.54748, 4.648593], [-1.464002, 4.243958, 6.960233], [-1.463901, 2.54748, 9.271873], [-1.464044, 4.230558, 11.599605], [-2.920422, 5.095568, 0.004883], [-2.941353, 6.789333, 2.320862], [-2.936632, 5.086209, 4.639508], [-2.929728, 6.782669, 6.960233], [-2.936632, 5.086209, 9.280958], [-2.941353, 6.789333, 11.599605], [-4.434485, 7.597647, 0.004883], [-4.396153, 9.320885, 2.350498], [-4.39887, 7.630996, 4.648593], [-4.404678, 9.325807, 6.960233], [-4.39887, 7.630996, 9.271873], [-4.396153, 9.320885, 11.569969], [2.947248, 0.048215, 0.004883], [2.957977, 1.71114, 2.349696], [2.936175, 0.000697, 4.648593], [2.93776, 1.699468, 6.960233], [2.936175, 0.000697, 9.271873], [2.957977, 1.71114, 11.57077], [1.512477, 2.533311, 0.004883], [1.465933, 4.230558, 2.320862], [1.465789, 2.54748, 4.648593], [1.46589, 4.243958, 6.960233], [1.465789, 2.54748, 9.271873], [1.465933, 4.230558, 11.599605], [0.000944, 5.051957, 0.004883], [0.000944, 6.782219, 2.303445], [0.000944, 5.089485, 4.635794], [0.000944, 6.782219, 6.960233], [0.000944, 5.089485, 9.284672], [0.000944, 6.782219, 11.617021], [-1.497507, 7.64735, 0.004883], [-1.476365, 9.326767, 2.320862], [-1.465007, 7.628587, 4.635794], [-1.464782, 9.320031, 6.960233], [-1.465007, 7.628587, 9.284672], [-1.476365, 9.326767, 11.599605], [5.871144, -0.011962, 0.004883], [5.871144, 1.698299, 2.317706], [5.871144, 0.006756, 4.639508], [5.871144, 1.694865, 6.960233], [5.871144, 0.006756, 9.280958], [5.871144, 1.698299, 11.60276], [4.393333, 2.539843, 0.004883], [4.40344, 4.240437, 2.317706], [4.409917, 2.549418, 4.647999], [4.400466, 4.242154, 6.960233], [4.409917, 2.549418, 9.272467], [4.40344, 4.240437, 11.60276], [2.922311, 5.095568, 0.004883], [2.943242, 6.789333, 2.320862], [2.938521, 5.086209, 4.639508], [2.931616, 6.782669, 6.960233], [2.938521, 5.086209, 9.280958], [2.943242, 6.789333, 11.599605], [1.499395, 7.64735, 0.004883], [1.478253, 9.326767, 2.320862], [1.466895, 7.628587, 4.635794], [1.46667, 9.320031, 6.960233], [1.466895, 7.628587, 9.284672], [1.478253, 9.326767, 11.599605], [8.79504, 0.048215, 0.004883], [8.784311, 1.71114, 2.349696], [8.806113, 0.000697, 4.648593], [8.804528, 1.699468, 6.960233], [8.806113, 0.000697, 9.271873], [8.784311, 1.71114, 11.57077], [7.348955, 2.539843, 0.004883], [7.338848, 4.240437, 2.317706], [7.332372, 2.549418, 4.647999], [7.341822, 4.242154, 6.960233], [7.332372, 2.549418, 9.272467], [7.338848, 4.240437, 11.60276], [5.871144, 5.099487, 0.004883], [5.871144, 6.756893, 2.349696], [5.871144, 5.080338, 4.647999], [5.871144, 6.780238, 6.960233], [5.871144, 5.080338, 9.272467], [5.871144, 6.756893, 11.57077], [4.436373, 7.597647, 0.004883], [4.398042, 9.320885, 2.350498], [4.400758, 7.630996, 4.648593], [4.406566, 9.325807, 6.960233], [4.400758, 7.630996, 9.271873], [4.398042, 9.320885, 11.569969]]}, "relaxed_by_dft_angstrom": {"symbols": ["In", "Ti", "Ti", "Ti", "Ti", "Ti", "Ti", "Ti", "Ti", "Ti", "Ti", "Ti", "Ti", "Ti", "Ti", "Ti", "Ti", "Ti", "Ti", "Ti", "Ti", "Ti", "Ti", "Ti", "Ti", "Ti", "Ti", "Ti", "Ti", "Ti", "Ti", "Ti", "Ti", "Ti", "Ti", "Ti", "Ti", "Ti", "Ti", "Ti", "Ti", "Ti", "Ti", "Ti", "Ti", "Ti", "Ti", "Ti", "Ti", "Ti", "Ti", "Ti", "Ti", "Ti", "Ti", "Ti", "Ti", "Ti", "Ti", "Ti", "Ti", "Ti", "Ti", "Ti", "Ti", "Ti", "Ti", "Ti", "Ti", "Ti", "Ti", "Ti", "Ti", "Ti", "Ti", "Ti", "Ti", "Ti", "Ti", "Ti", "Ti", "Ti", "Ti", "Ti", "Ti", "Ti", "Ti", "Ti", "Ti", "Ti", "Ti", "Ti", "Ti", "Ti", "Ti", "Ti"], "cell": [[11.7404, 0.0, 0.0], [-5.8702, 10.167485, 0.0], [0.0, 0.0, 13.9107]], "positions": [[0.000944, 0.003896, 0.004883], [0.000944, 1.718738, 2.361301], [0.000944, 0.003896, 4.604254], [0.000944, 1.686905, 6.960233], [0.000944, 0.003896, 9.316212], [0.000944, 1.718738, 11.559166], [-1.5004, 2.545894, 0.004883], [-1.470191, 4.237047, 2.330647], [-1.464689, 2.547184, 4.650982], [-1.462312, 4.24392, 6.960233], [-1.464689, 2.547184, 9.269484], [-1.470191, 4.237047, 11.58982], [-2.929517, 5.090317, 0.004883], [-2.938807, 6.780765, 2.330647], [-2.937309, 5.085818, 4.644238], [-2.928915, 6.784152, 6.960233], [-2.937309, 5.085818, 9.276228], [-2.938807, 6.780765, 11.58982], [-4.418493, 7.60018, 0.004883], [-4.38416, 9.31396, 2.361301], [-4.399521, 7.630462, 4.650982], [-4.411728, 9.329877, 6.960233], [-4.399521, 7.630462, 9.269484], [-4.38416, 9.31396, 11.559166], [2.953051, 0.033099, 0.004883], [2.963602, 1.714387, 2.355916], [2.936312, 0.001528, 4.650982], [2.937547, 1.699344, 6.960233], [2.936312, 0.001528, 9.269484], [2.963602, 1.714387, 11.56455], [1.502288, 2.545894, 0.004883], [1.47208, 4.237047, 2.330647], [1.466577, 2.547184, 4.650982], [1.4642, 4.24392, 6.960233], [1.466577, 2.547184, 9.269484], [1.47208, 4.237047, 11.58982], [0.000944, 5.072113, 0.004883], [0.000944, 6.782219, 2.312968], [0.000944, 5.091263, 4.636645], [0.000944, 6.782219, 6.960233], [0.000944, 5.091263, 9.283821], [0.000944, 6.782219, 11.607498], [-1.480051, 7.637273, 0.004883], [-1.467672, 9.328846, 2.330647], [-1.463467, 7.627698, 4.636645], [-1.46566, 9.318586, 6.960233], [-1.463467, 7.627698, 9.283821], [-1.467672, 9.328846, 11.58982], [5.871144, -0.00146, 0.004883], [5.871144, 1.705352, 2.328533], [5.871144, 0.007537, 4.644238], [5.871144, 1.694209, 6.960233], [5.871144, 0.007537, 9.276228], [5.871144, 1.705352, 11.591933], [4.410797, 2.549926, 0.004883], [4.409549, 4.23691, 2.328533], [4.408779, 2.548761, 4.653359], [4.399898, 4.242482, 6.960233], [4.408779, 2.548761, 9.267107], [4.409549, 4.23691, 11.591933], [2.931406, 5.090317, 0.004883], [2.940695, 6.780765, 2.330647], [2.939197, 5.085818, 4.644238], [2.930803, 6.784152, 6.960233], [2.939197, 5.085818, 9.276228], [2.940695, 6.780765, 11.58982], [1.48194, 7.637273, 0.004883], [1.46956, 9.328846, 2.330647], [1.465355, 7.627698, 4.636645], [1.467548, 9.318586, 6.960233], [1.465355, 7.627698, 9.283821], [1.46956, 9.328846, 11.58982], [8.789237, 0.033099, 0.004883], [8.778687, 1.714387, 2.355916], [8.805976, 0.001528, 4.650982], [8.804741, 1.699344, 6.960233], [8.805976, 0.001528, 9.269484], [8.778687, 1.714387, 11.56455], [7.331492, 2.549926, 0.004883], [7.33274, 4.23691, 2.328533], [7.333509, 2.548761, 4.653359], [7.342391, 4.242482, 6.960233], [7.333509, 2.548761, 9.267107], [7.33274, 4.23691, 11.591933], [5.871144, 5.079322, 0.004883], [5.871144, 6.750399, 2.355916], [5.871144, 5.081652, 4.653359], [5.871144, 6.780484, 6.960233], [5.871144, 5.081652, 9.267107], [5.871144, 6.750399, 11.56455], [4.420381, 7.60018, 0.004883], [4.386048, 9.31396, 2.361301], [4.401409, 7.630462, 4.650982], [4.413616, 9.329877, 6.960233], [4.401409, 7.630462, 9.269484], [4.386048, 9.31396, 11.559166]]}}, {"cell": "close-packed stack, pure, with no fault", "k_mesh": [15, 15, 6], "energy_eV": -60104.81700104462, "stress_GPa": [[-0.0911, -0.0, 0.0], [-0.0, -0.0911, 0.0], [0.0, 0.0, -0.0926]], "total_site_moment_bohr_magnetons": 0.0, "start_made_by": "the ideal lattice", "start_angstrom": {"symbols": ["Ti", "Ti", "Ti", "Ti", "Ti", "Ti", "Ti", "Ti", "Ti", "Ti", "Ti", "Ti", "Ti", "Ti", "Ti", "Ti", "Ti", "Ti", "Ti", "Ti", "Ti", "Ti", "Ti", "Ti"], "cell": [[5.87, 0.0, 0.0], [2.935, 5.083569, 0.0], [0.0, 0.0, 13.911]], "positions": [[0.0, 0.0, 0.0], [7.3375, 4.236308, 2.3185], [1.4675, 2.541785, 0.0], [5.87, 1.694523, 2.3185], [2.935, 0.0, 0.0], [4.4025, 4.236308, 2.3185], [4.4025, 2.541785, 0.0], [2.935, 1.694523, 2.3185], [0.0, 0.0, 4.637], [7.3375, 4.236308, 6.9555], [1.4675, 2.541785, 4.637], [5.87, 1.694523, 6.9555], [2.935, 0.0, 4.637], [4.4025, 4.236308, 6.9555], [4.4025, 2.541785, 4.637], [2.935, 1.694523, 6.9555], [0.0, 0.0, 9.274], [7.3375, 4.236308, 11.5925], [1.4675, 2.541785, 9.274], [5.87, 1.694523, 11.5925], [2.935, 0.0, 9.274], [4.4025, 4.236308, 11.5925], [4.4025, 2.541785, 9.274], [2.935, 1.694523, 11.5925]]}, "relaxed_by_dft_angstrom": {"symbols": ["Ti", "Ti", "Ti", "Ti", "Ti", "Ti", "Ti", "Ti", "Ti", "Ti", "Ti", "Ti", "Ti", "Ti", "Ti", "Ti", "Ti", "Ti", "Ti", "Ti", "Ti", "Ti", "Ti", "Ti"], "cell": [[5.87, 0.0, 0.0], [2.935, 5.083569, 0.0], [0.0, 0.0, 13.911]], "positions": [[-0.0, 0.0, 0.0], [7.3375, 4.236308, 2.3185], [1.4675, 2.541785, 0.0], [5.87, 1.694523, 2.3185], [2.935, 0.0, 0.0], [4.4025, 4.236308, 2.3185], [4.4025, 2.541785, 0.0], [2.935, 1.694523, 2.3185], [-0.0, 0.0, 4.637], [7.3375, 4.236308, 6.9555], [1.4675, 2.541785, 4.637], [5.87, 1.694523, 6.9555], [2.935, 0.0, 4.637], [4.4025, 4.236308, 6.9555], [4.4025, 2.541785, 4.637], [2.935, 1.694523, 6.9555], [-0.0, 0.0, 9.274], [7.3375, 4.236308, 11.5925], [1.4675, 2.541785, 9.274], [5.87, 1.694523, 11.5925], [2.935, 0.0, 9.274], [4.4025, 4.236308, 11.5925], [4.4025, 2.541785, 9.274], [2.935, 1.694523, 11.5925]]}}, {"cell": "close-packed stack, pure, with a fault", "k_mesh": [15, 15, 6], "energy_eV": -60104.166062664975, "stress_GPa": [[0.0061, 0.0, -0.0003], [0.0, 0.0061, 0.0002], [-0.0003, 0.0002, -1.2946]], "total_site_moment_bohr_magnetons": 0.0, "start_made_by": "the ideal lattice", "start_angstrom": {"symbols": ["Ti", "Ti", "Ti", "Ti", "Ti", "Ti", "Ti", "Ti", "Ti", "Ti", "Ti", "Ti", "Ti", "Ti", "Ti", "Ti", "Ti", "Ti", "Ti", "Ti", "Ti", "Ti", "Ti", "Ti"], "cell": [[5.87, 0.0, 0.0], [2.935, 5.083569, 0.0], [-1.4675, 0.847262, 13.911]], "positions": [[0.0, 0.0, 0.0], [7.3375, 4.236308, 2.3185], [1.4675, 2.541785, 0.0], [5.87, 1.694523, 2.3185], [2.935, 0.0, 0.0], [4.4025, 4.236308, 2.3185], [4.4025, 2.541785, 0.0], [2.935, 1.694523, 2.3185], [2.935, 5.083569, 4.637], [1.4675, 4.236308, 6.9555], [1.4675, 2.541785, 4.637], [-0.0, 1.694523, 6.9555], [5.87, 5.083569, 4.637], [4.4025, 4.236308, 6.9555], [4.4025, 2.541785, 4.637], [2.935, 1.694523, 6.9555], [2.935, 5.083569, 9.274], [1.4675, 4.236308, 11.5925], [1.4675, 2.541785, 9.274], [-0.0, 1.694523, 11.5925], [5.87, 5.083569, 9.274], [4.4025, 4.236308, 11.5925], [4.4025, 2.541785, 9.274], [2.935, 1.694523, 11.5925]]}, "relaxed_by_dft_angstrom": {"symbols": ["Ti", "Ti", "Ti", "Ti", "Ti", "Ti", "Ti", "Ti", "Ti", "Ti", "Ti", "Ti", "Ti", "Ti", "Ti", "Ti", "Ti", "Ti", "Ti", "Ti", "Ti", "Ti", "Ti", "Ti"], "cell": [[5.87, 0.0, 0.0], [2.935, 5.083569, 0.0], [-1.4675, 0.847262, 13.911]], "positions": [[0.000113, -6.5e-05, 0.008602], [7.337815, 4.236126, 2.331054], [1.467613, 2.541719, 0.008602], [5.870315, 1.694342, 2.331054], [2.935113, -6.5e-05, 0.008602], [4.402815, 4.236126, 2.331054], [4.402613, 2.541719, 0.008602], [2.935315, 1.694342, 2.331054], [2.935317, 5.083386, 4.650367], [1.467183, 4.236491, 6.942133], [1.467817, 2.541601, 4.650367], [-0.000317, 1.694707, 6.942133], [5.870317, 5.083386, 4.650367], [4.402183, 4.236491, 6.942133], [4.402817, 2.541601, 4.650367], [2.934683, 1.694707, 6.942133], [2.934685, 5.083751, 9.261446], [1.467387, 4.236373, 11.583898], [1.467185, 2.541966, 9.261446], [-0.000113, 1.694589, 11.583898], [5.869685, 5.083751, 9.261446], [4.402387, 4.236373, 11.583898], [4.402185, 2.541966, 9.261446], [2.934887, 1.694589, 11.583898]]}}, {"cell": "close-packed stack, one In, with no fault", "k_mesh": [15, 15, 6], "energy_eV": -63212.80578436944, "stress_GPa": [[0.1304, 0.0, -0.0], [0.0, 0.1304, -0.0], [-0.0, -0.0, -0.23]], "total_site_moment_bohr_magnetons": 0.0, "start_made_by": "the ideal lattice", "start_angstrom": {"symbols": ["In", "Ti", "Ti", "Ti", "Ti", "Ti", "Ti", "Ti", "Ti", "Ti", "Ti", "Ti", "Ti", "Ti", "Ti", "Ti", "Ti", "Ti", "Ti", "Ti", "Ti", "Ti", "Ti", "Ti"], "cell": [[5.888, 0.0, 0.0], [2.944, 5.099158, 0.0], [0.0, 0.0, 13.953]], "positions": [[0.0, 0.0, 0.0], [7.36, 4.249298, 2.3255], [1.472, 2.549579, 0.0], [5.888, 1.699719, 2.3255], [2.944, 0.0, 0.0], [4.416, 4.249298, 2.3255], [4.416, 2.549579, 0.0], [2.944, 1.699719, 2.3255], [0.0, 0.0, 4.651], [7.36, 4.249298, 6.9765], [1.472, 2.549579, 4.651], [5.888, 1.699719, 6.9765], [2.944, 0.0, 4.651], [4.416, 4.249298, 6.9765], [4.416, 2.549579, 4.651], [2.944, 1.699719, 6.9765], [0.0, 0.0, 9.302], [7.36, 4.249298, 11.6275], [1.472, 2.549579, 9.302], [5.888, 1.699719, 11.6275], [2.944, 0.0, 9.302], [4.416, 4.249298, 11.6275], [4.416, 2.549579, 9.302], [2.944, 1.699719, 11.6275]]}, "relaxed_by_dft_angstrom": {"symbols": ["In", "Ti", "Ti", "Ti", "Ti", "Ti", "Ti", "Ti", "Ti", "Ti", "Ti", "Ti", "Ti", "Ti", "Ti", "Ti", "Ti", "Ti", "Ti", "Ti", "Ti", "Ti", "Ti", "Ti"], "cell": [[5.888, 0.0, 0.0], [2.944, 5.099158, 0.0], [0.0, 0.0, 13.953]], "positions": [[0.0, -0.0, -0.0], [7.342966, 4.239464, 2.364816], [1.500358, 2.533206, -0.0], [5.888, 1.719388, 2.364816], [2.944, 0.032745, -0.0], [4.433034, 4.239464, 2.364816], [4.387642, 2.533206, -0.0], [2.944, 1.699719, 2.40483], [0.0, -0.0, 4.61431], [7.368591, 4.254258, 6.9765], [1.465543, 2.553307, 4.668664], [5.888, 1.689799, 6.9765], [2.944, -0.007456, 4.668664], [4.407409, 4.254258, 6.9765], [4.422457, 2.553307, 4.668664], [2.944, 1.699719, 6.9765], [0.0, -0.0, 9.33869], [7.342966, 4.239464, 11.588184], [1.465543, 2.553307, 9.284336], [5.888, 1.719388, 11.588184], [2.944, -0.007456, 9.284336], [4.433034, 4.239464, 11.588184], [4.422457, 2.553307, 9.284336], [2.944, 1.699719, 11.54817]]}}, {"cell": "close-packed stack, one In in layer 1 from a fault", "k_mesh": [15, 15, 6], "energy_eV": -63212.46391826372, "stress_GPa": [[0.3785, 0.0016, -0.0143], [0.0016, 0.3804, 0.0083], [-0.0143, 0.0083, -1.0301]], "total_site_moment_bohr_magnetons": 0.0, "start_made_by": "the ideal lattice", "start_angstrom": {"symbols": ["In", "Ti", "Ti", "Ti", "Ti", "Ti", "Ti", "Ti", "Ti", "Ti", "Ti", "Ti", "Ti", "Ti", "Ti", "Ti", "Ti", "Ti", "Ti", "Ti", "Ti", "Ti", "Ti", "Ti"], "cell": [[5.888, 0.0, 0.0], [2.944, 5.099158, 0.0], [-1.472, 0.84986, 13.953]], "positions": [[0.0, 0.0, 0.0], [7.36, 4.249298, 2.3255], [1.472, 2.549579, 0.0], [5.888, 1.699719, 2.3255], [2.944, 0.0, 0.0], [4.416, 4.249298, 2.3255], [4.416, 2.549579, 0.0], [2.944, 1.699719, 2.3255], [2.944, 5.099158, 4.651], [1.472, 4.249298, 6.9765], [1.472, 2.549579, 4.651], [0.0, 1.699719, 6.9765], [5.888, 5.099158, 4.651], [4.416, 4.249298, 6.9765], [4.416, 2.549579, 4.651], [2.944, 1.699719, 6.9765], [2.944, 5.099158, 9.302], [1.472, 4.249298, 11.6275], [1.472, 2.549579, 9.302], [0.0, 1.699719, 11.6275], [5.888, 5.099158, 9.302], [4.416, 4.249298, 11.6275], [4.416, 2.549579, 9.302], [2.944, 1.699719, 11.6275]]}, "relaxed_by_dft_angstrom": {"symbols": ["In", "Ti", "Ti", "Ti", "Ti", "Ti", "Ti", "Ti", "Ti", "Ti", "Ti", "Ti", "Ti", "Ti", "Ti", "Ti", "Ti", "Ti", "Ti", "Ti", "Ti", "Ti", "Ti", "Ti"], "cell": [[5.888, 0.0, 0.0], [2.944, 5.099158, 0.0], [-1.472, 0.84986, 13.953]], "positions": [[-0.000348, 0.0002, -0.024038], [7.353228, 4.242458, 2.36629], [1.479657, 2.545158, 0.022327], [5.890538, 1.709004, 2.36629], [2.943897, 0.007808, 0.022843], [4.425537, 4.243792, 2.362336], [4.409187, 2.545764, 0.022843], [2.943797, 1.699836, 2.45024], [2.946361, 5.097795, 4.606492], [1.477633, 4.255472, 6.962033], [1.462884, 2.554842, 4.681849], [-0.00253, 1.691754, 6.962033], [5.887275, 5.087901, 4.680443], [4.411009, 4.25218, 6.95524], [4.425386, 2.555836, 4.680443], [2.946275, 1.698406, 6.982666], [2.932287, 5.10592, 9.284446], [1.472186, 4.206589, 11.578903], [1.471153, 2.550068, 9.296747], [0.037081, 1.720913, 11.578903], [5.899616, 5.107046, 9.292836], [4.413869, 4.250529, 11.519141], [4.414977, 2.535575, 9.292836], [2.903046, 1.723364, 11.585861]]}}, {"cell": "close-packed stack, one In in layer 2 from a fault", "k_mesh": [15, 15, 6], "energy_eV": -63212.365820931635, "stress_GPa": [[0.2569, 0.0031, -0.0026], [0.0031, 0.2605, 0.0015], [-0.0026, 0.0015, -1.2143]], "total_site_moment_bohr_magnetons": 0.0, "start_made_by": "the ideal lattice", "start_angstrom": {"symbols": ["Ti", "In", "Ti", "Ti", "Ti", "Ti", "Ti", "Ti", "Ti", "Ti", "Ti", "Ti", "Ti", "Ti", "Ti", "Ti", "Ti", "Ti", "Ti", "Ti", "Ti", "Ti", "Ti", "Ti"], "cell": [[5.888, 0.0, 0.0], [2.944, 5.099158, 0.0], [-1.472, 0.84986, 13.953]], "positions": [[0.0, 0.0, 0.0], [7.36, 4.249298, 2.3255], [1.472, 2.549579, 0.0], [5.888, 1.699719, 2.3255], [2.944, 0.0, 0.0], [4.416, 4.249298, 2.3255], [4.416, 2.549579, 0.0], [2.944, 1.699719, 2.3255], [2.944, 5.099158, 4.651], [1.472, 4.249298, 6.9765], [1.472, 2.549579, 4.651], [0.0, 1.699719, 6.9765], [5.888, 5.099158, 4.651], [4.416, 4.249298, 6.9765], [4.416, 2.549579, 4.651], [2.944, 1.699719, 6.9765], [2.944, 5.099158, 9.302], [1.472, 4.249298, 11.6275], [1.472, 2.549579, 9.302], [0.0, 1.699719, 11.6275], [5.888, 5.099158, 9.302], [4.416, 4.249298, 11.6275], [4.416, 2.549579, 9.302], [2.944, 1.699719, 11.6275]]}, "relaxed_by_dft_angstrom": {"symbols": ["Ti", "In", "Ti", "Ti", "Ti", "Ti", "Ti", "Ti", "Ti", "Ti", "Ti", "Ti", "Ti", "Ti", "Ti", "Ti", "Ti", "Ti", "Ti", "Ti", "Ti", "Ti", "Ti", "Ti"], "cell": [[5.888, 0.0, 0.0], [2.944, 5.099158, 0.0], [-1.472, 0.84986, 13.953]], "positions": [[0.037172, 0.021056, -0.034884], [7.360221, 4.24917, 2.309717], [1.47235, 2.506859, -0.034884], [5.856517, 1.717896, 2.351403], [2.907225, 0.021232, -0.034553], [4.416278, 4.212942, 2.351501], [4.415716, 2.549743, -0.061055], [2.975624, 1.717656, 2.351501], [2.954055, 5.10503, 4.692354], [1.47247, 4.249027, 6.927926], [1.471942, 2.537935, 4.692354], [0.006912, 1.695728, 6.985122], [5.877849, 5.105018, 4.692412], [4.414751, 4.257233, 6.984923], [4.416023, 2.549566, 4.742613], [2.936504, 1.696833, 6.984923], [2.939371, 5.099368, 9.286988], [1.466771, 4.252317, 11.610598], [1.469504, 2.553483, 9.286988], [-0.001074, 1.700339, 11.632353], [5.892112, 5.096784, 9.286733], [4.421532, 4.250412, 11.614366], [4.41837, 2.548211, 9.296234], [2.945802, 1.694372, 11.614366]]}}, {"cell": "close-packed stack, one In in layer 3 from a fault", "k_mesh": [15, 15, 6], "energy_eV": -63212.154131135256, "stress_GPa": [[0.2733, -0.0137, -0.005], [-0.0137, 0.2575, 0.0029], [-0.005, 0.0029, -1.4501]], "total_site_moment_bohr_magnetons": 0.0, "start_made_by": "the ideal lattice", "start_angstrom": {"symbols": ["Ti", "Ti", "Ti", "Ti", "Ti", "Ti", "Ti", "Ti", "In", "Ti", "Ti", "Ti", "Ti", "Ti", "Ti", "Ti", "Ti", "Ti", "Ti", "Ti", "Ti", "Ti", "Ti", "Ti"], "cell": [[5.888, 0.0, 0.0], [2.944, 5.099158, 0.0], [-1.472, 0.84986, 13.953]], "positions": [[0.0, 0.0, 0.0], [7.36, 4.249298, 2.3255], [1.472, 2.549579, 0.0], [5.888, 1.699719, 2.3255], [2.944, 0.0, 0.0], [4.416, 4.249298, 2.3255], [4.416, 2.549579, 0.0], [2.944, 1.699719, 2.3255], [2.944, 5.099158, 4.651], [1.472, 4.249298, 6.9765], [1.472, 2.549579, 4.651], [0.0, 1.699719, 6.9765], [5.888, 5.099158, 4.651], [4.416, 4.249298, 6.9765], [4.416, 2.549579, 4.651], [2.944, 1.699719, 6.9765], [2.944, 5.099158, 9.302], [1.472, 4.249298, 11.6275], [1.472, 2.549579, 9.302], [0.0, 1.699719, 11.6275], [5.888, 5.099158, 9.302], [4.416, 4.249298, 11.6275], [4.416, 2.549579, 9.302], [2.944, 1.699719, 11.6275]]}, "relaxed_by_dft_angstrom": {"symbols": ["Ti", "Ti", "Ti", "Ti", "Ti", "Ti", "Ti", "Ti", "In", "Ti", "Ti", "Ti", "Ti", "Ti", "Ti", "Ti", "Ti", "Ti", "Ti", "Ti", "Ti", "Ti", "Ti", "Ti"], "cell": [[5.888, 0.0, 0.0], [2.944, 5.099158, 0.0], [-1.472, 0.84986, 13.953]], "positions": [[0.00043, -0.000249, 0.055328], [7.338528, 4.233566, 2.29806], [1.463184, 2.554668, -0.020638], [5.890888, 1.72618, 2.29806], [2.943148, -0.011976, -0.014231], [4.43828, 4.236435, 2.299673], [4.425945, 2.556304, -0.014231], [2.942958, 1.700321, 2.26195], [2.941913, 5.100363, 4.649419], [1.458733, 4.239071, 7.004262], [1.499752, 2.533556, 4.66882], [0.002224, 1.716322, 7.004262], [5.886714, 5.131547, 4.668707], [4.429974, 4.24123, 7.00143], [4.387307, 2.534498, 4.668707], [2.942715, 1.700461, 7.048845], [2.942147, 5.100228, 9.249105], [1.477357, 4.257588, 11.618608], [1.466698, 2.55264, 9.315543], [-0.0045, 1.690935, 11.618608], [5.89017, 5.095172, 9.306788], [4.410745, 4.252332, 11.598537], [4.420537, 2.549692, 9.306788], [2.948154, 1.697321, 11.637599]]}}], "run_times": ["r²SCAN lattice constants in the DFT code (2 atoms): 86 s on 16 vCPUs (Intel Xeon).", "r²SCAN equation of state in the DFT code (2 atoms): 23 s on 16 vCPUs (Intel Xeon).", "vibrations with the learned potential PET-MAD (96 atoms): 45 s on 16 vCPUs (AMD EPYC).", "search for sites, and vibrations, with the learned potential PET-MAD (96 atoms): 100 s on 16 vCPUs (AMD EPYC).", "r²SCAN relaxation, 4 runs (24 to 96 atoms): 23 to 409 s each on 16 vCPUs (AMD EPYC, Intel Xeon).", "r²SCAN relaxation, 4 runs (24 atoms): 258 to 417 s each on 60 vCPUs (AMD EPYC, Intel Xeon).", "search for states of lower symmetry with the learned potential PET-MAD (24 atoms): 21 s on 16 vCPUs (AMD EPYC)."]}